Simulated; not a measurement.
{"series": "Ions by the loss of Cl from MoCl3Brₙ, in the gas", "what_changes": "the number of Br ligands, n", "about": "These values are gathered from the members' own records, and the series may have further members that aren't given here. A pair of members is compared in the methods that have both. The methods disagree on it if two put it in opposite orders, each by more than any stated margin, and it's otherwise too close to tell if one is within that margin. Signs are counted likewise. A percentage is null where the mean size is within the margin. Agreement between methods doesn't show that they're right.", "quantities": [{"quantity": "the threshold at 0 K of dissociative attachment, with the electron on what is lost, in eV", "methods_and_checks": ["A threshold is the least energy that an electron has to bring for the parts at rest, with no barrier or resonance calculated, and a negative one means that the step gives out energy. Single points in PySCF, in a triple-zeta basis with diffuse functions (quadruple zeta for CCSD(T)), on ωB97X-D3(BJ) structures, with a shared spin–orbit shift and, unless the value is vertical, zero-point energy. A member may never have been made. Each ion has the lowest form that any start reached. Other isomers weren't searched for, and may lie lower. Thresholds of attachment aren't checked against measurements."], "members": [{"member": "e⁻ + MoCl3 → MoCl2 + Cl⁻", "ωB97M-V": 0.35, "PBE0-D3(BJ)": 0.43, "r²SCAN-D4": 0.47, "B2GP-PLYP-D3(BJ)": 0.48, "CCSD(T)": 0.41}, {"member": "e⁻ + MoCl3Br → MoCl2Br + Cl⁻", "ωB97M-V": -0.27, "PBE0-D3(BJ)": -0.08, "r²SCAN-D4": 0.1, "B2GP-PLYP-D3(BJ)": 0.02, "CCSD(T)": -0.16}, {"member": "e⁻ + MoCl3Br2 → MoCl2Br2 + Cl⁻", "ωB97M-V": -1.91, "PBE0-D3(BJ)": -1.67, "r²SCAN-D4": -1.52, "B2GP-PLYP-D3(BJ)": -1.46, "CCSD(T)": -1.66}], "agreement": {"margin": 0.05, "all methods": {"on_each_member's_sign": {"agree": 2, "disagree": 1}, "on_each_pair's_order": {"agree": 3, "disagree": 0}}, "PBE0-D3(BJ) against ωB97M-V": {"on_each_member's_sign": {"agree": 3, "disagree": 0}, "on_each_pair's_order": {"agree": 3, "disagree": 0}, "mean_difference": 0.17, "mean_absolute_difference_as_percent_of_the_mean_size": 20.2, "mean_absolute_difference_in_changes_between_members_as_percent_of_their_mean_size": 7.1}, "r²SCAN-D4 against ωB97M-V": {"on_each_member's_sign": {"agree": 2, "disagree": 1}, "on_each_pair's_order": {"agree": 3, "disagree": 0}, "mean_difference": 0.293, "mean_absolute_difference_as_percent_of_the_mean_size": 34.8, "mean_absolute_difference_in_changes_between_members_as_percent_of_their_mean_size": 11.9}, "B2GP-PLYP-D3(BJ) against ωB97M-V": {"on_each_member's_sign": {"agree": 2, "disagree": 0, "too_close_to_tell": 1}, "on_each_pair's_order": {"agree": 3, "disagree": 0}, "mean_difference": 0.29, "mean_absolute_difference_as_percent_of_the_mean_size": 34.4, "mean_absolute_difference_in_changes_between_members_as_percent_of_their_mean_size": 14.2}, "CCSD(T) against ωB97M-V": {"on_each_member's_sign": {"agree": 3, "disagree": 0}, "on_each_pair's_order": {"agree": 3, "disagree": 0}, "mean_difference": 0.14, "mean_absolute_difference_as_percent_of_the_mean_size": 16.6, "mean_absolute_difference_in_changes_between_members_as_percent_of_their_mean_size": 8.4}}}, {"quantity": "the threshold at 0 K of dissociative ionisation, in eV", "methods_and_checks": ["A threshold is the least energy that an electron has to bring for the parts at rest, with no barrier or resonance calculated, and a negative one means that the step gives out energy. Single points in PySCF, in a triple-zeta basis with diffuse functions (quadruple zeta for CCSD(T)), on ωB97X-D3(BJ) structures, with a shared spin–orbit shift and, unless the value is vertical, zero-point energy. A member may never have been made. Each ion has the lowest form that any start reached. Other isomers weren't searched for, and may lie lower. The check that follows covers only the members that are marked as within it. On 16 measured thresholds of dissociative ionisation (of halomethanes, three hydrides and three carbonyls), ωB97M-V is off by a mean of 0.25 eV (2.1%), which passes the limit of 3% that was set beforehand, as do its trends."], "members": [{"member": "e⁻ + MoCl3 → MoCl2⁺ + Cl + 2 e⁻", "ωB97M-V": 12.62, "PBE0-D3(BJ)": 12.59, "r²SCAN-D4": 12.57, "B2GP-PLYP-D3(BJ)": 12.55, "CCSD(T)": 12.55}, {"member": "e⁻ + MoCl3Br → MoCl2Br⁺ + Cl + 2 e⁻", "ωB97M-V": 12.32, "PBE0-D3(BJ)": 12.3, "r²SCAN-D4": 12.33, "B2GP-PLYP-D3(BJ)": 12.24, "CCSD(T)": 12.22}, {"member": "e⁻ + MoCl3Br2 → MoCl2Br2⁺ + Cl + 2 e⁻", "ωB97M-V": 10.47, "PBE0-D3(BJ)": 10.44, "r²SCAN-D4": 10.45, "B2GP-PLYP-D3(BJ)": 10.37, "CCSD(T)": 10.43}], "agreement": {"margin": 0.05, "all methods": {"on_each_member's_sign": {"agree": 3, "disagree": 0}, "on_each_pair's_order": {"agree": 3, "disagree": 0}}, "PBE0-D3(BJ) against ωB97M-V": {"on_each_member's_sign": {"agree": 3, "disagree": 0}, "on_each_pair's_order": {"agree": 3, "disagree": 0}, "mean_difference": -0.0267, "mean_absolute_difference_as_percent_of_the_mean_size": 0.2, "mean_absolute_difference_in_changes_between_members_as_percent_of_their_mean_size": 0.5}, "r²SCAN-D4 against ωB97M-V": {"on_each_member's_sign": {"agree": 3, "disagree": 0}, "on_each_pair's_order": {"agree": 3, "disagree": 0}, "mean_difference": -0.02, "mean_absolute_difference_as_percent_of_the_mean_size": 0.2, "mean_absolute_difference_in_changes_between_members_as_percent_of_their_mean_size": 2.8}, "B2GP-PLYP-D3(BJ) against ωB97M-V": {"on_each_member's_sign": {"agree": 3, "disagree": 0}, "on_each_pair's_order": {"agree": 3, "disagree": 0}, "mean_difference": -0.0833, "mean_absolute_difference_as_percent_of_the_mean_size": 0.7, "mean_absolute_difference_in_changes_between_members_as_percent_of_their_mean_size": 1.4}, "CCSD(T) against ωB97M-V": {"on_each_member's_sign": {"agree": 3, "disagree": 0}, "on_each_pair's_order": {"agree": 3, "disagree": 0}, "mean_difference": -0.07, "mean_absolute_difference_as_percent_of_the_mean_size": 0.6, "mean_absolute_difference_in_changes_between_members_as_percent_of_their_mean_size": 2.8}}}, {"quantity": "the threshold at 0 K of dissociative attachment, with the electron on what remains, in eV", "methods_and_checks": ["A threshold is the least energy that an electron has to bring for the parts at rest, with no barrier or resonance calculated, and a negative one means that the step gives out energy. Single points in PySCF, in a triple-zeta basis with diffuse functions (quadruple zeta for CCSD(T)), on ωB97X-D3(BJ) structures, with a shared spin–orbit shift and, unless the value is vertical, zero-point energy. A member may never have been made. Each ion has the lowest form that any start reached. Other isomers weren't searched for, and may lie lower. Thresholds of attachment aren't checked against measurements."], "members": [{"member": "e⁻ + MoCl3 → MoCl2⁻ + Cl", "ωB97M-V": 1.58, "PBE0-D3(BJ)": 1.57, "r²SCAN-D4": 1.71, "B2GP-PLYP-D3(BJ)": 1.63, "CCSD(T)": 1.48}, {"member": "e⁻ + MoCl3Br → MoCl2Br⁻ + Cl", "note": "CCSD(T) is unsure, since its triples move it by 0.62 eV for this value.", "ωB97M-V": 0.7, "PBE0-D3(BJ)": 0.96, "r²SCAN-D4": 1.28, "B2GP-PLYP-D3(BJ)": 1.06, "CCSD(T)": 0.78}, {"member": "e⁻ + MoCl3Br2 → MoCl2Br2⁻ + Cl", "note": "CCSD(T) is unsure, since its triples move it by 0.90 eV for this value.", "ωB97M-V": -1.33, "PBE0-D3(BJ)": -0.91, "r²SCAN-D4": -0.55, "B2GP-PLYP-D3(BJ)": -0.63, "CCSD(T)": -1.02}], "agreement": {"margin": 0.05, "all methods": {"on_each_member's_sign": {"agree": 3, "disagree": 0}, "on_each_pair's_order": {"agree": 3, "disagree": 0}}, "PBE0-D3(BJ) against ωB97M-V": {"on_each_member's_sign": {"agree": 3, "disagree": 0}, "on_each_pair's_order": {"agree": 3, "disagree": 0}, "mean_difference": 0.223, "mean_absolute_difference_as_percent_of_the_mean_size": 19.1, "mean_absolute_difference_in_changes_between_members_as_percent_of_their_mean_size": 14.8}, "r²SCAN-D4 against ωB97M-V": {"on_each_member's_sign": {"agree": 3, "disagree": 0}, "on_each_pair's_order": {"agree": 3, "disagree": 0}, "mean_difference": 0.497, "mean_absolute_difference_as_percent_of_the_mean_size": 41.3, "mean_absolute_difference_in_changes_between_members_as_percent_of_their_mean_size": 22.3}, "B2GP-PLYP-D3(BJ) against ωB97M-V": {"on_each_member's_sign": {"agree": 3, "disagree": 0}, "on_each_pair's_order": {"agree": 3, "disagree": 0}, "mean_difference": 0.37, "mean_absolute_difference_as_percent_of_the_mean_size": 30.7, "mean_absolute_difference_in_changes_between_members_as_percent_of_their_mean_size": 22.3}, "CCSD(T) against ωB97M-V": {"on_each_member's_sign": {"agree": 3, "disagree": 0}, "on_each_pair's_order": {"agree": 3, "disagree": 0}, "mean_difference": 0.0967, "mean_absolute_difference_as_percent_of_the_mean_size": 13.6, "mean_absolute_difference_in_changes_between_members_as_percent_of_their_mean_size": 14.1}}}]}